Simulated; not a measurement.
{"defect": "C in place of Si (an antisite)", "place": "3.8 Å into the 4H-SiC from interface 2, the C face, (000-1), of 4H-SiC under SiO₂", "stack": "SiO₂ on the polar faces of 4H-SiC (model 3)", "series": ["C on the Si site of 4H-SiC in a stack of SiO₂ on the polar faces of 4H-SiC (model 3), by its depth at interface 2, the C face, (000-1), of 4H-SiC under SiO₂"], "model": "The clean cell has 280 atoms and is 11.1 × 11.1 Å in the plane. It repeats 15 Å of 4H-SiC and 12 Å of amorphous SiO₂, with no vacuum. In the plane the 4H-SiC has r²SCAN's lattice constant (a = 3.078 Å). The film is one small, fully bonded network of about 2.2 g/cm³, which stands in for the glass. Interface 1 has 11 Si–O bonds to the film, with one C adatom on a hollow between three Si (the H3 site). Interface 2 has six C–Si and three C–O bonds to the film. The cell is one of 48 networks that were annealed by switching bonds under a model of springs, with eight H atoms on chosen sorts of site. The learned potential PET-MAD relaxed the lowest, and r²SCAN chose among eight for a low energy, a clean gap, a small field in the channel and a usual density. The cell was aged until 47 anneals and pushes with PET-MAD proposed nothing that r²SCAN put 0.01 eV lower. r²SCAN then relaxed its atoms and its period. A real interface has many local structures, and this is only one.", "method": "Plane-wave PAW DFT in our DFT code, with waves that fade out about a cutoff of 510 eV and end at 561, the one k-point (¼, ¼, ¼) and 0.01 eV of Gaussian smearing. The meta-GGA r²SCAN and the screened hybrid HSE06 each relaxed all the atoms, at a fixed lattice. The learned potential PET-MAD, which knows no charge, relaxed 50 starts near this site and proposed 12 forms. Rough neutral single points, and then the relaxed states' orbitals, suggested which charges could be stable with the Fermi level between about -0.3 and 3.4 eV on HSE06's scale below. No charge past ±4 was tried, nor past ±2 in a cell that differs from the clean one only by an O atom or an added H. r²SCAN relaxed the likeliest forms, and some that were built by rule, with the charge +2, +1, 0, −1 or −2. In each charge that it held, it also relaxed any new form among the lowest two that another learned potential found from those forms and 32 or more distortions. That search had two rounds, whose starts and forms are counted together, repeats included. The second had more and other distortions, and handed up to twice as many forms to r²SCAN. HSE06 relaxed the lowest of them and further starts, with the charge +1, 0, −1 or −2. Each charge's lowest state was then solved again, in every functional, with a free spin and a search for lower electronic states. A charge counts only if it stays at the defect. Its periodic images are removed by this study's own solution of Komsa and Pasquarello's model, with a Gaussian charge and a fitted dipole between layers of calculated permittivity, lined up at the far atoms. As a check, HSE06 relaxed each state again in a cell of twice the area, without that search. A layer's band edges are calculated apart, in the same functional on a k-mesh, and lined up by the potential at its inner atoms. They are the bulk material's, and lack a thin layer's confinement, though a monolayer's are those of the lone sheet. A crystal's have r²SCAN's shift from spin–orbit coupling, which nothing else has, and a glass's lie in the tails of its bands. No energy has vibrations or temperature.", "known_errors": "Against 10 measured levels of dangling bonds at Si and SiC under SiO₂, HSE06 was 0.58 eV off on average (28% of the gap). That failed our check, as it did no better between like cases than predicting no change. On Si its +1/0 levels were on average 0.31 eV too low (28%), and its 0/−1 levels 0.13 eV too high (12%). On SiC those of a C adatom over a second-layer C, which may not be the measured centre, were 2.01 eV too high (62%). On the hollow site, which was tried afterwards, its +1/0 level was 0.43 eV too low (13%), and its 0/−1 level 0.92 eV too high (28%). Against 46 measured levels of main-group defects in bulk crystals, placed in the middle of such stacks' channels, HSE06 gave a value for 43, and was 0.13 eV off on average (7% of the gap). That missed our marks, but beat predicting no change between like cases. Against 24 measured levels of transition metals placed likewise, HSE06 was 0.18 eV off on average (13% of the gap). That passed our check. Against 9 measured levels in insulators, which are less surely assigned, HSE06 gave a value for 7, and was 0.54 eV off on average (8% of the insulator's calculated gap), mostly too low. That missed our marks, but beat predicting no change between like cases. Against 36 measured valence offsets at insulators, HSE06 was 0.73 eV off on average (36% of their size), mostly too low. That missed our marks, but beat predicting no change between like cases. HSE06's isotropic hyperfine couplings were a median of 22% from 9 measured ones. That missed our marks, but beat predicting no change between like cases. This stack's HSE06 barrier for holes from 4H-SiC into amorphous SiO₂, at its (0001) face, is 0.30 eV (11%) under the median of 4 laboratories' measurements, which span 1.1 eV. This stack's HSE06 barrier for electrons from the valence edge of 4H-SiC into amorphous SiO₂, at its (0001) face, is 1.05 eV (18%) under one laboratory's measurement. A 4×4 k-mesh moved r²SCAN's formation energies of seven defects by up to 0.03 eV (about 1%) in a stack on Si that is 12 Å wide, and a Si vacancy's by 0.18 eV (about 5%) in one of 11 Å. The search for forms had one round unless the method says two, and it can miss a lower one, above all in a glass. After one round, a harder search put some charge over 0.1 eV lower in r²SCAN in 18 of 70 random defects, by 0.55 eV on average (19% of those formation energies) and up to 1.3. After two, a third round did so in 8 of 50 others, by 0.47 eV on average (23% of those formation energies) and up to 1.0. A state with fewer than two unpaired electrons had our DFT code's light search for lower electronic states, and its standard one lowered none of 180 such states. In 139 defects, VASP's r²SCAN levels on the same structures differed by 0.02 eV on average (0.8% of the first layer's HSE06 gap).", "notes": ["None of the other charges that were tried gave HSE06 a deep level in that range. This cell can't show a shallow level."], "conventions": "Edges, levels and orbitals count from each functional's own valence edge of 4H-SiC, where that layer comes nearest to the defect. A formation energy has the Fermi level there, and exchanges atoms with graphite and Si. A solid element has its r²SCAN structure, a dense k-mesh, and no spin unless it's Cr, Mn, Fe, Co or Ni. Atoms keep their numbers in the clean stack. The near atoms' places count from the defect's centre, with z across the layers. Each is at its periodic image nearest that, so a bond may cross the cell's edge. An IAO charge is an atom's charge in our DFT code's intrinsic atomic orbitals.", "the_site_in_the_clean_stack_in_HSE06": {"atoms": [{"atom": "Si48", "bonds_angstrom": ["C 1.881", "C 1.890", "C 1.895", "C 1.902"], "bond_angles_degrees": [108.6, 108.8, 109.2, 109.9, 110.0, 110.3], "iao_charge": 1.05}]}, "band_edges_eV": {"HSE06": {"4H-SiC": {"valence": 0.0, "conduction": 3.13}, "amorphous SiO₂": {"valence": -2.69, "conduction": 4.78}}, "HISS": {"4H-SiC": {"valence": 0.0, "conduction": 3.67}, "amorphous SiO₂": {"valence": -3.05, "conduction": 5.49}}, "TASK": {"4H-SiC": {"valence": 0.0, "conduction": 2.96}, "amorphous SiO₂": {"valence": -2.5, "conduction": 6.0}}, "r²SCAN": {"4H-SiC": {"valence": 0.0, "conduction": 2.6}, "amorphous SiO₂": {"valence": -2.26, "conduction": 4.1}}, "G₀W₀ from HSE06, in the bulk crystal, on HSE06's scale, with no like correction to the defect's levels": {"known_error": "G₀W₀'s edges aren't shown to be better than the hybrids'. It has no vertex terms or vibrations, its gap of Si is 1.41 eV, or 26% over the 1.12 measured at room temperature, and a start from r²SCAN made seven crystals' gaps 6 to 15% narrower.", "4H-SiC": {"valence": -0.68, "conduction": 3.01}}}, "lowest held charges as the Fermi level rises through the gap of 4H-SiC": {"HSE06": ["0"], "HISS": ["0"], "TASK": ["0"], "r²SCAN": ["0"]}, "U = E(q+1) + E(q−1) − 2E(q), in eV, by q": {"0": {"r²SCAN": 3.84}}, "charge_states": [{"charge": "0", "formation_energy_eV": {"HSE06": 3.94, "HISS": 4.29, "r²SCAN": 3.99}, "in_HSE06": {"net_spin_moment_mu_B": 0, "atoms": [{"atom": "C281", "bonds_angstrom": {"C32": 1.653, "C34": 1.662, "C35": 1.68, "C63": 1.688}, "bond_angles_degrees": [108.6, 109.0, 109.3, 109.6, 110.1, 110.2], "iao_charge": 0.09}], "new_bonds_angstrom": {"C32–C281": 1.65, "C34–C281": 1.66, "C35–C281": 1.68, "C63–C281": 1.69}, "largest_move_of_a_host_atom_angstrom": {"within 5 Å": 0.23, "beyond": 0.12}, "included_correction_for_periodic_images_eV": 0.0, "near_atoms_angstrom": {"C281": [0.0, 0.0, 0.0], "C32": [-1.5, -0.44, -0.52], "C34": [1.11, -1.09, -0.58], "C35": [0.38, 1.53, -0.57], "C63": [0.01, 0.0, 1.69], "Si17": [-1.69, -0.49, -2.43], "Si51": [-0.85, 2.89, 0.05], "Si50": [2.94, -0.71, 0.0], "Si53": [2.1, 2.17, 0.01], "Si58": [-2.93, 0.74, 0.04], "Si46": [-2.1, -2.18, 0.08], "Si47": [0.85, -2.91, 0.07], "Si79": [1.27, -1.21, 2.48], "Si80": [0.43, 1.71, 2.48], "Si77": [-1.68, -0.48, 2.49], "Si19": [1.22, -1.21, -2.53], "Si20": [0.4, 1.7, -2.52]}}, "change of HSE06's formation energy in a cell of twice the area, eV": -0.02}], "to_add_to_HSE06's_formation_energies_eV": {"with Si from 4H-SiC that is in equilibrium with the element C": -0.55, "with C from 4H-SiC that is in equilibrium with the element Si": 0.55}, "HSE06's levels beyond that range, without the electronic search, eV": {"+1/0": -0.41, "0/−1": 3.88, "0/−2": 3.63}, "agreement_of_the_functionals": {"formation_energies_of_one_sign": "1 of 1"}, "run_times": ["r²SCAN relaxation in our DFT code, 25 runs (280 atoms): 40 to 440 s each on 16 vCPUs (AMD EPYC, AMD EPYC 9755, Intel Xeon, Intel Xeon Platinum 8488C).", "search of the defect's forms with the learned potential PET-MAD, 2 runs (280 atoms): 386 to 395 s each on 16 vCPUs (AMD EPYC).", "r²SCAN single point with a search for lower states in our DFT code, 5 runs (280 atoms): 90 to 290 s each on 16 vCPUs (AMD EPYC, Intel Xeon, Intel Xeon Platinum 8375C).", "r²SCAN rough single points on the proposed forms in our DFT code, 2 runs (280 atoms): 92 to 135 s each on 16 vCPUs (Intel Xeon).", "relaxations with a learned potential, and not DFT, 8 runs (280 atoms): 4 to 11 s each on one shared H100.", "HSE06 relaxation in our DFT code, 5 runs (280 atoms): 192 to 1,487 s each on 16 vCPUs (AMD EPYC, Intel Xeon).", "HSE06 single point with a search for lower states in our DFT code (280 atoms): 31 s on one H200.", "HSE06 single point with a search for lower states in our DFT code (280 atoms): 1,321 s on 32 vCPUs (Intel Xeon).", "HISS single point with a search for lower states in our DFT code (280 atoms): 453 s on 32 vCPUs (AMD EPYC).", "HISS single point with a search for lower states in our DFT code (280 atoms): 70 s on one H200.", "TASK single point with a search for lower states in our DFT code, 2 runs (280 atoms): 89 to 151 s each on 16 vCPUs (AMD EPYC).", "HSE06 relaxation in our DFT code (560 atoms): 70 s on one H200.", "HSE06 relaxation in our DFT code (560 atoms): 39 s on one H100."]}